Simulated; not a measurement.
{"material": "amorphous WO₃", "defect": "interstitial O", "method": "These results are calculated by density functional theory, in the hybrid HSE06 unless a key names another functional. The film is modelled by 6 periodic cells, with no surface, which were chosen from 7 for a low energy and a wide gap. First the learned potential PET-MAD-S 1.6 quenched them from the melt at about 70 K/ps, with springs to keep hot anions from pairing. r²SCAN then aged each by keeping whichever of over 100 local disturbances lowered it, and r²SCAN+rVV10 relaxed it to zero stress. Plain r²SCAN then relaxed its atoms once more. Each site is a random hollow of a cell. The film only relaxes about the defect, and isn't melted or annealed with it. The search can move the defect by a bond or more, and to another place at each charge. Our plane-wave PAW DFT code relaxed each charge at fixed volume and spin, first in r²SCAN (500 eV) from distorted starts and from the neighbouring charges' structures, and then in HSE06 (450 eV) from the best of those, at Γ. Spin–orbit coupling and zero-point motion are left out. Charged cells have Kumagai and Oba's correction, and vertical levels that of Gake et al., both in our own code, with the film's dielectric constants from perturbation theory in r²SCAN, at Γ in one to three of its cells.", "known_error": "In our tests, mostly on vacancies, H and main-group guests in oxides and nitrides, a site's thermodynamic level in HSE06 moved by 0.05 eV in VASP at the same structures (root mean square), by 0.2 in a cell four times as large, and by 0.2 with 60% more starts, which moved a mean of six sites by 0.1. Most hardly moved, and a few by 1 eV or more. Those starts moved HSE06's vertical levels by 0.4 eV, and formation energies in both HSE06 and r²SCAN by 0.2, apart from two sites in Si₃N₄. Where we compared them, HSE06's gaps of such cells lay from about 1.5 eV under measured ones (SiO₂ and AlN) to about 1 over (Nb₂O₅), so whether a level near an edge is in a real film's gap isn't settled.", "check_against_measurements": "In HSE06, eleven vertical levels in amorphous oxides were 0.9 eV from measured absorption, photoemission and detrapping energies (root mean square), which misses our bar of 0.6, though an absorption also has the attraction that these leave out. The error in a change was 1.2 eV, against 2.1 for predicting none. HSE06's thermodynamic levels in two silicate glasses failed against redox potentials in melts: under 80% of pairs were in order, and changes were worse than predicting none. A melt compensates each charge and these cells don't, and the errors follow the defect's charge, by about 1 eV for each unit.", "definitions": "A level is the Fermi level at which two relaxed charges are equal in energy, whatever barrier lies between them. A vertical level keeps the atoms of its first charge, and has no attraction between electron and hole. Each method's edges are its own highest filled and lowest empty levels of the same cell with nothing added. They can be tail states, and they and the film's own traps can lie on the miscoordinated atoms that a fast quench leaves. U is the level at which a charge gains an electron less that at which it loses one. It is given only at sites where every carrier is on or beside the defect, so its mean needn't be the difference of the mean levels. A carrier counts as spread if under about half of it lies in a sphere of 15 atoms' volume. So small a cell can't hold a shallow, hydrogen-like state. A state with no unpaired electron is spin-restricted. Each method has its own state of each charge, which is the lowest that it found, except that one with a spread carrier has to be 0.7 eV lower to count, and one with a carrier trapped elsewhere 0.5 eV. Charges that weren't tried can be lower, as the film itself can trap further carriers. A bond is any contact within 0.45 Å of the covalent radii's sum that no third atom bridges at over 80°. Formation energies have the Fermi level at the method's own valence edge, and exchange atoms with O₂ molecules. They leave out what the glass itself gained, where undoing the defect shows a gain. An atom's spin or share is that in its Voronoi cell.", "charges_tried": ["+1", "0", "−1", "−2"], "site": "6 of 6", "place_angstrom": [2.5, 1.35, 12.66], "the_host_cells_atoms_by_number_of_bonds_in_r2scan": {"O": {"1": 21, "2": 57, "3": 3}, "W": {"4": 4, "5": 10, "6": 13}}, "structure_before_relaxing_made_from_the_r2scan_host": {"lattice_angstrom": [[12.818, -0.626, 0.386], [-0.634, 13.418, -0.146], [0.397, -0.143, 13.068]], "positions_angstrom": {"O1": [1.51, 5.16, 4.54], "O2": [4.55, 10.48, 3.05], "O3": [9.74, 9.79, 2.03], "O4": [10.99, 12.22, 1.37], "O5": [0.11, 6.34, 6.6], "O6": [12.67, 10.28, 1.4], "O7": [3.08, 13.55, 7.87], "O8": [0.74, 8.16, 2.77], "O9": [7.07, 10.0, 2.17], "O10": [9.64, 12.09, 12.38], "O11": [1.46, 9.26, 10.87], "O12": [0.06, 8.62, 5.39], "O13": [5.07, 10.85, 0.42], "O14": [7.03, 4.53, 1.47], "O15": [9.37, 3.43, 2.21], "O16": [4.3, 1.3, 5.7], "O17": [1.73, 8.74, 7.62], "O18": [1.25, 0.39, 7.02], "O19": [3.68, 3.66, 4.48], "O20": [5.0, 13.12, 2.47], "O21": [11.99, 0.79, 12.95], "O22": [4.02, 8.7, 11.58], "O23": [7.78, 6.25, 3.57], "O24": [12.68, 12.21, 3.57], "O25": [4.4, 11.35, 11.08], "O26": [12.05, 1.22, 8.35], "O27": [1.98, 10.83, 3.9], "O28": [2.11, 11.34, 6.67], "O29": [3.83, 9.26, 5.94], "O30": [6.47, 2.17, 0.2], "O31": [-1.19, 9.17, 7.66], "O32": [0.16, 3.59, 6.24], "O33": [1.64, 0.34, 9.79], "O34": [12.13, 8.07, 13.01], "O35": [10.97, 7.43, 2.47], "O36": [5.68, 8.25, 3.86], "O37": [4.65, 11.35, 7.49], "O38": [1.65, 1.95, 4.9], "O39": [4.26, 2.11, 2.54], "O40": [10.07, 9.41, 12.48], "O41": [11.84, 9.55, 3.78], "O42": [2.25, 11.33, 9.26], "O43": [6.48, 0.33, 7.08], "O44": [8.61, 3.79, -0.59], "O45": [3.12, 0.14, 3.64], "O46": [8.27, 9.63, 4.52], "O47": [7.62, 7.46, 6.26], "O48": [11.5, 10.67, 6.2], "O49": [10.76, 1.0, 2.56], "O50": [3.85, 9.32, 8.99], "O51": [3.88, 8.53, 1.45], "O52": [2.83, 11.77, 1.5], "O53": [11.77, -0.79, 10.61], "O54": [11.85, 0.47, 5.69], "O55": [2.2, 6.17, 1.03], "O56": [5.01, 5.5, 3.34], "O57": [4.21, 12.28, 4.95], "O58": [10.28, 10.19, 9.89], "O59": [10.66, 4.45, 6.4], "O60": [8.38, 12.39, 1.83], "O61": [3.65, 6.07, 6.01], "O62": [10.01, 11.61, 3.8], "O63": [8.9, 14.14, 9.65], "O64": [2.97, 7.12, 3.47], "O65": [6.19, 7.43, 1.42], "O66": [2.41, 10.97, 12.31], "O67": [12.0, 5.85, 4.47], "O68": [-0.27, 11.7, 8.21], "O69": [11.75, 3.27, 4.19], "O70": [9.22, 2.01, 4.72], "O71": [12.84, 6.61, 9.52], "O72": [7.07, 1.95, 2.59], "O73": [10.3, 7.69, 5.16], "O74": [7.84, -1.38, 4.37], "O75": [8.83, 7.29, 0.8], "O76": [4.69, 13.44, 13.09], "O77": [9.98, 12.03, 7.99], "O78": [1.44, 8.76, 0.42], "O79": [9.42, 1.2, 13.67], "O80": [9.31, 9.51, 7.31], "O81": [12.42, 10.51, 11.88], "W82": [10.42, 0.08, 0.76], "W83": [8.84, 8.55, 5.81], "W84": [10.17, 8.3, 1.12], "W85": [11.03, 10.37, 7.79], "W86": [3.24, 5.53, 4.47], "W87": [8.04, 2.96, 0.77], "W88": [10.68, 10.76, 11.52], "W89": [5.53, 9.05, 2.37], "W90": [1.42, 12.69, 8.39], "W91": [2.29, 7.68, 1.8], "W92": [10.35, 13.43, 9.11], "W93": [3.25, 9.88, 10.64], "W94": [4.38, 12.97, 6.67], "W95": [8.23, 11.22, 3.16], "W96": [5.67, 1.24, 1.8], "W97": [0.79, 9.82, 12.6], "W98": [4.19, 11.71, 12.94], "W99": [12.21, 4.47, 5.7], "W100": [10.27, 2.46, 3.47], "W101": [3.35, 1.84, 4.35], "W102": [12.07, 7.75, 4.24], "W103": [3.25, 11.8, 3.35], "W104": [0.23, 1.73, 6.3], "W105": [11.56, 11.19, 2.84], "W106": [6.52, 5.95, 2.47], "W107": [3.18, 10.04, 7.29], "W108": [0.15, 7.91, 7.59], "O109": [2.5, 1.35, 12.66]}}, "gap_in_hse06_ev": 3.77, "gap_in_r2scan_ev": 2.73, "levels": [{"charges": "+1/0", "above_valence_edge_in_hse06_ev": 1.75, "below_conduction_edge_in_hse06_ev": 2.01, "above_valence_edge_in_r2scan_ev": 1.0}, {"charges": "0/−1", "above_valence_edge_in_hse06_ev": 2.25, "below_conduction_edge_in_hse06_ev": 1.51, "above_valence_edge_in_r2scan_ev": 1.62, "notes_on_hse06": ["Here a carrier lies mainly on the film's atoms beyond the defect's first neighbours at charge −1, in a trap that the film has anyway or that the defect made, or the defect has moved."]}, {"charges": "−1/−2", "above_valence_edge_in_hse06_ev": 1.3, "below_conduction_edge_in_hse06_ev": 2.47, "above_valence_edge_in_r2scan_ev": 0.34, "notes_on_hse06": ["Here a carrier lies mainly on the film's atoms beyond the defect's first neighbours at charge −1, in a trap that the film has anyway or that the defect made, or the defect has moved."]}, {"charges": "0/−2", "above_valence_edge_in_hse06_ev": 1.78, "below_conduction_edge_in_hse06_ev": 1.99, "above_valence_edge_in_r2scan_ev": 0.98}], "vertical_levels": [{"from_charge": "+1", "to_charge": "0", "above_valence_edge_in_hse06_ev": 3.91, "below_conduction_edge_in_hse06_ev": -0.14, "notes_on_hse06": ["Here it lies within the conduction band."]}], "states_in_hse06": [{"charge": "+1", "unpaired_electrons": 1, "carriers": "on or beside the defect", "lowest_of_the_charges_tried_at_fermi_levels": "below 1.75 eV", "formation_energy_in_hse06_ev": -0.69, "formation_energy_in_r2scan_ev": -0.01, "correction_included_in_hse06_ev": 0.05, "bonds_of_the_added_O": "O at 1.28, W at 2.19 Å", "O_atoms_that_moved_over_1.2_angstrom_and_may_have_moved_the_defect": 1, "new_bonds_between_anions": ["O25–O109 at 1.28 Å"], "atoms_with_most_spin": [{"atom": "O109", "spin": 0.52}, {"atom": "O25", "spin": 0.45, "from_the_added_atom_angstrom": 1.3, "bonds": "O at 1.28, W at 2.09 Å"}], "other_minima": [{"uncorrected_energy_over_this_in_hse06_ev": 0.15, "unpaired_electrons": 1}], "unpaired_electrons_tried_in_either_method": [1, 3], "starts": {"HSE06": 2, "r²SCAN": 27}, "largest_force_ev_per_angstrom": 0.028, "relaxed_positions_of_atoms_that_moved_over_0.15_angstrom": {"O6": [12.75, 10.43, 1.33], "O11": [1.59, 9.22, 10.95], "O13": [4.91, 11.45, 0.15], "O16": [4.36, 1.27, 5.88], "O18": [1.24, 0.48, 7.2], "O19": [3.72, 3.67, 4.82], "O22": [4.29, 9.04, 11.57], "O23": [7.78, 6.01, 3.67], "O25": [4.53, 11.54, 10.31], "O33": [1.7, 0.19, 9.92], "O34": [12.27, 8.11, 13.09], "O36": [5.6, 8.39, 4.06], "O38": [1.69, 1.97, 5.09], "O39": [4.23, 2.26, 2.79], "O43": [6.52, 0.24, 7.26], "O45": [3.18, 0.2, 3.79], "O52": [2.65, 11.92, 1.62], "O55": [2.17, 6.36, 0.75], "O56": [5.02, 5.38, 3.43], "O61": [3.58, 6.23, 6.0], "O64": [2.98, 6.92, 3.29], "O65": [6.23, 7.39, 1.69], "O66": [2.56, 11.2, 12.07], "O76": [4.12, 13.93, 13.3], "O78": [1.61, 9.04, 0.47], "W96": [5.56, 1.4, 1.88], "W98": [3.85, 12.16, 13.1], "W101": [3.39, 1.86, 4.56], "W106": [6.52, 5.81, 2.56], "O109": [5.13, -0.84, 11.2]}}, {"charge": "0", "unpaired_electrons": 0, "carriers": "on or beside the defect", "lowest_of_the_charges_tried_at_fermi_levels": "above 1.75 eV and below 1.78 eV", "formation_energy_in_hse06_ev": 1.07, "formation_energy_in_r2scan_ev": 0.99, "bonds_of_the_added_O": "O at 1.43, W at 1.97, W at 2.24 Å", "O_atoms_that_moved_over_1.2_angstrom_and_may_have_moved_the_defect": 2, "new_bonds_between_anions": ["O76–O109 at 1.43 Å"], "other_minima": [{"uncorrected_energy_over_this_in_hse06_ev": 0.1, "unpaired_electrons": 0}], "unpaired_electrons_tried_in_either_method": [0, 2], "starts": {"HSE06": 3, "r²SCAN": 21}, "largest_force_ev_per_angstrom": 0.026, "relaxed_positions_of_atoms_that_moved_over_0.15_angstrom": {"O2": [4.58, 10.61, 2.92], "O13": [5.03, 11.41, 0.14], "O19": [3.66, 3.7, 4.72], "O20": [5.04, 13.27, 2.37], "O23": [7.76, 6.13, 3.65], "O25": [4.3, 11.4, 10.87], "O27": [2.01, 10.9, 3.75], "O29": [3.69, 9.17, 5.92], "O36": [5.62, 8.41, 4.02], "O39": [4.28, 2.3, 2.73], "O42": [2.17, 11.23, 9.18], "O52": [2.83, 12.0, 1.43], "O65": [6.18, 7.41, 1.64], "O72": [7.09, 2.13, 2.74], "O76": [4.49, 13.72, 11.92], "W96": [5.69, 1.48, 1.94], "W98": [4.02, 12.05, 12.71], "W103": [3.25, 11.9, 3.21], "O109": [4.73, 0.52, 13.42]}}, {"charge": "−1", "unpaired_electrons": 1, "carriers": "some trapped elsewhere in the film", "formation_energy_in_hse06_ev": 3.32, "formation_energy_in_r2scan_ev": 2.61, "correction_included_in_hse06_ev": 0.08, "bonds_of_the_added_O": "W at 1.68 Å", "O_atoms_that_moved_over_1.2_angstrom_and_may_have_moved_the_defect": 1, "atoms_with_most_spin": [{"atom": "O36", "spin": 0.92, "from_the_added_atom_angstrom": 8.2, "bonds": "W at 2.09, W at 2.26 Å"}], "other_minima": [{"uncorrected_energy_over_this_in_hse06_ev": 0.53, "unpaired_electrons": 1, "carriers": "on or beside the defect"}], "unpaired_electrons_tried_in_either_method": [1], "starts": {"HSE06": 2, "r²SCAN": 26}, "largest_force_ev_per_angstrom": 0.043, "relaxed_positions_of_atoms_that_moved_over_0.15_angstrom": {"O2": [4.73, 10.53, 2.54], "O7": [3.05, 13.5, 7.67], "O9": [7.18, 9.83, 2.3], "O13": [5.77, 9.95, 0.01], "O14": [7.13, 4.75, 1.57], "O16": [4.3, 1.24, 5.56], "O18": [1.2, 0.33, 6.84], "O20": [5.1, 13.23, 2.4], "O21": [11.92, 0.88, 13.07], "O22": [4.04, 9.0, 11.62], "O23": [7.8, 6.51, 3.56], "O25": [4.14, 11.71, 11.06], "O26": [12.02, 1.13, 8.21], "O27": [2.24, 10.74, 3.48], "O29": [3.82, 9.13, 6.02], "O30": [6.54, 2.45, 0.22], "O33": [1.61, 0.42, 9.56], "O36": [5.66, 7.94, 3.39], "O43": [6.45, 0.28, 6.93], "O44": [8.78, 3.94, -0.46], "O45": [3.2, 0.09, 3.49], "O48": [11.34, 10.57, 6.23], "O50": [3.83, 9.49, 9.05], "O52": [2.97, 12.09, 1.24], "O54": [11.82, 0.55, 5.53], "O57": [4.24, 12.19, 4.78], "O61": [3.77, 5.93, 5.98], "O63": [8.85, 14.2, 9.48], "O65": [6.29, 7.41, 1.08], "O66": [2.16, 11.09, 12.24], "O70": [9.23, 2.15, 4.82], "O72": [7.08, 2.11, 2.59], "O76": [4.94, 13.64, 13.02], "O79": [9.36, 1.3, 13.77], "O80": [9.28, 9.36, 7.43], "W82": [10.31, 0.18, 0.82], "W87": [8.06, 3.22, 0.88], "W89": [5.67, 9.17, 1.5], "W90": [1.38, 12.72, 8.24], "W93": [3.17, 10.08, 10.67], "W94": [4.36, 12.92, 6.49], "W96": [5.75, 1.36, 1.73], "W98": [3.5, 12.62, 12.59], "W101": [3.34, 1.74, 4.21], "W103": [3.51, 11.76, 3.06], "W106": [6.49, 6.22, 2.54], "O109": [2.98, 0.38, 12.44]}}, {"charge": "−2", "unpaired_electrons": 0, "lowest_of_the_charges_tried_at_fermi_levels": "above 1.78 eV", "formation_energy_in_hse06_ev": 4.62, "formation_energy_in_r2scan_ev": 2.95, "correction_included_in_hse06_ev": -0.06, "bonds_of_the_added_O": "W at 1.69 Å", "O_atoms_that_moved_over_1.2_angstrom_and_may_have_moved_the_defect": 1, "other_minima": [{"uncorrected_energy_over_this_in_hse06_ev": 0.38, "unpaired_electrons": 0}], "unpaired_electrons_tried_in_either_method": [0, 2], "starts": {"HSE06": 3, "r²SCAN": 17}, "largest_force_ev_per_angstrom": 0.015, "relaxed_positions_of_atoms_that_moved_over_0.15_angstrom": {"O2": [4.78, 10.46, 2.61], "O7": [3.08, 13.49, 7.71], "O9": [7.24, 9.87, 2.2], "O13": [5.71, 9.89, 0.02], "O14": [7.03, 4.83, 1.58], "O15": [9.38, 3.55, 2.31], "O16": [4.28, 1.18, 5.59], "O19": [3.59, 3.51, 4.43], "O21": [11.85, 0.95, 13.08], "O22": [4.02, 8.92, 11.62], "O25": [4.2, 11.63, 11.08], "O27": [2.28, 10.69, 3.51], "O29": [3.84, 9.12, 6.04], "O30": [6.44, 2.47, 0.29], "O33": [1.67, 0.39, 9.63], "O36": [5.74, 7.94, 3.36], "O38": [1.62, 1.78, 4.76], "O43": [6.47, 0.26, 6.94], "O44": [8.68, 3.99, -0.42], "O45": [3.22, 0.02, 3.5], "O49": [10.62, 1.02, 2.65], "O52": [3.04, 12.0, 1.25], "O56": [5.02, 5.35, 3.46], "O57": [4.27, 12.15, 4.82], "O61": [3.68, 5.88, 6.01], "O63": [8.88, 14.21, 9.5], "O64": [3.01, 6.97, 3.43], "O65": [6.32, 7.38, 1.08], "O66": [2.19, 11.06, 12.24], "O70": [9.21, 2.17, 4.82], "O72": [7.1, 2.1, 2.65], "O76": [5.05, 13.55, 13.06], "O79": [9.28, 1.29, 13.76], "W82": [10.22, 0.25, 0.8], "W86": [3.28, 5.38, 4.46], "W87": [7.92, 3.39, 0.95], "W89": [5.72, 9.09, 1.51], "W93": [3.18, 10.03, 10.68], "W94": [4.38, 12.9, 6.51], "W98": [3.6, 12.55, 12.62], "W101": [3.32, 1.67, 4.22], "W103": [3.57, 11.69, 3.09], "W106": [6.38, 6.38, 2.79], "O109": [3.09, 0.34, 12.49]}}]}